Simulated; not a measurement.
{"formula": "RbTlCdBr6", "space_group": "P312", "property": "orbital make-up of the electronic states", "method": {"name": "r²SCAN+rVV10, with Löwdin's projections of the states", "program": "our DFT code", "known_error": "In our tests on 61 crystals, our DFT code and VASP agreed within 0.05 eV on a centre and 1 point on a share nine times in ten, but another choice of orbitals often changes a share by 10 to 60% of itself, and typically moves a centre by 0.1 eV, or by 0.3 for an early metal's d and 0.7 for a metal's p."}, "notes": ["Our DFT code projects the states on free atoms' orbitals, made orthogonal by Löwdin's method, and our own script averages over energy, so counts and shares are approximate.", "A shell's centre is the mean energy of the middle 80% of its filled states, over all its element's atoms, and its marks are the means around their 10% and 90% points. Its count includes its share of the bonds, so a formally empty shell has one too.", "In our tests against measurement (in arXiv:1505.05245 and arXiv:2007.11150), r²SCAN put the d states of Zn and Cd 1.6 to 3.2 eV too high.", "Energies are from the valence-band top, and states are counted down to −17 eV. A shell may have gaps between its marks, so its centre is a mean and needn't be a level. Weight in a distant band can pull a mark far out, and the centre too.", "The shares of the highest filled and the lowest empty state are means over any states that are degenerate with them. Those within 0.3 eV can differ, since a flatter band nearby can outweigh that state.", "The rest of the states lies in shells that aren't named, such as most elements' outer s, or in no orbital, as between the atoms. Most metals' empty p shells aren't projected on, so their neighbours' counts and shares take in part of that weight.", "These states are calculated without spin–orbit coupling, which would split Br 4p, Rb 4p and Tl 6p.", "The remaining notes are on the crystal's structure and ground state.", "The gap of a halide in r²SCAN+rVV10 is typically 25 to 35% too narrow, by our tests.", "With spin–orbit coupling a gap in r²SCAN+rVV10 is usually too narrow, so it needn't be nearer the real one than the gap without."], "structure": {"cell": {"a": 7.13, "c": 7.357}, "sites": [["Rb", "1a", 0, 0, 0], ["Tl", "1d", "1/3", "2/3", 0.5], ["Cd", "1f", "2/3", "1/3", 0.5], ["Br", "6l", 0.0007, 0.3728, 0.2808]], "relaxed_in": "r²SCAN+rVV10", "starting_structure": "a calculated one from the Alexandria database"}, "values": {"filled_shells": {"Rb 4p": {"electrons_per_atom": 6.0, "centre_eV": -8.9, "lower_mark_eV": -8.9, "upper_mark_eV": -8.9}, "Tl 6s": {"electrons_per_atom": 1.1, "centre_eV": -5.36, "lower_mark_eV": -10.6, "upper_mark_eV": -5.1}, "Tl 6p": {"electrons_per_atom": 1.4, "centre_eV": null, "lower_mark_eV": null, "upper_mark_eV": -1.7}, "Cd 4d": {"electrons_per_atom": 10.0, "centre_eV": -6.78, "lower_mark_eV": -6.9, "upper_mark_eV": -6.7}, "Br 4p": {"electrons_per_atom": 5.5, "centre_eV": -1.02, "lower_mark_eV": -2.9, "upper_mark_eV": -0.2}}, "shares_within_0.3_eV_of_the_valence_band_top_percent": {"Br 4p": 97, "Cd 4d": 2, "the rest": 1}, "shares_within_0.3_eV_of_the_conduction_band_bottom_percent": {"Br 4p": 53, "Tl 6s": 40, "the rest": 7}, "shares_of_the_highest_filled_state_percent": {"Br 4p": 97, "Cd 4d": 2, "the rest": 1}, "shares_of_the_lowest_empty_state_percent": {"Br 4p": 47, "Tl 6s": 38, "the rest": 15}}, "ground_state": {"method": "r²SCAN+rVV10", "program": "our DFT code", "energy_above_hull_meV_per_atom": 31, "magnetic_order": "none"}, "notes_on_the_results": {"notes": ["Part of Tl 6p lies far down, among the s bands, which pull its lower mark down to −13.5 eV, and can pull its centre too, which comes out at −5.88 eV, so neither is given as a value.", "The highest energy at which Rb 4p holds most of the states is −8.87 eV, and the next band begins 2.00 eV above that."]}, "run_times": {"this_property": ["Our DFT code, r²SCAN+rVV10 single point with density of states (9 atoms, 4×4×4 k-mesh, 648-point k-mesh for the density of states): 27 s on 16 vCPUs (Intel Xeon)."]}}